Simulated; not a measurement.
{"material": "amorphous C₆₁B₂₅H₁₄ at 2.478 g/cm³", "nominal_atomic_percent": {"B": 25.0, "C": 61.0, "H": 14.0}, "how_its_cells_were_made": "Learned potentials (NEPs) cooled 6 melts of about 110 atoms (starting temperature 4000 K) at 35 to 140 K/ps, at the stated density. Of several coolings of each, the amorphous one of lowest energy was annealed by the learned potential PET-MAD. The amorphous ones were 5 from NEP89. VASP, in r²SCAN+rVV10 without spin, then relaxed each glass's atoms at 0 K. Springs hindered gas molecules from forming while it was hot. The density is an input. So fast a quench leaves far more dangling bonds than a real film has, and the composition may really crystallise or unmix.", "remarks": ["Some of these results are doubtful; see the notes after them."], "cell": "Number 3 of 5. One cell's values scatter about the glass's.", "atoms_in_the_cell": {"B": 27, "C": 66, "H": 15}, "structure": {"method": "A learned potential's quench, last relaxed in r²SCAN+rVV10 by our DFT code.", "cubic_cell_side_angstrom": 9.033, "positions_angstrom": {"B": [[0.43, 7.89, 3.13], [5.75, 4.84, 8.77], [8.38, 0.17, 0.23], [8.77, 4.11, 6.16], [8.44, 5.44, 1.15], [2.23, 5.17, 6.22], [5.31, 3.95, 4.43], [0.59, 5.06, 4.42], [0.21, 6.58, 0.2], [6.87, 3.31, 1.17], [4.7, 8.87, 7.49], [4.57, 2.08, 6.3], [2.98, 0.61, 3.48], [2.2, 7.02, 2.19], [4.51, 3.43, 1.73], [3.06, 0.63, 0.75], [1.67, 3.15, 0.08], [3.62, 3.97, 7.42], [7.27, 0.69, 7.0], [6.33, 6.47, 5.16], [3.22, 2.97, 0.79], [1.24, 4.32, 2.16], [5.14, 5.34, 6.27], [8.29, 2.93, 3.25], [5.3, 2.13, 8.62], [0.57, 8.29, 8.0], [7.64, 5.32, 8.47]], "C": [[4.24, 8.57, 3.32], [3.83, 4.12, 4.69], [5.99, 8.29, 1.29], [3.76, 1.88, 8.62], [3.67, 4.98, 5.79], [1.14, 2.18, 8.07], [5.7, 2.7, 7.2], [7.94, 4.12, 0.4], [5.17, 9.0, 2.21], [8.26, 6.87, 3.47], [4.85, 2.39, 2.85], [8.84, 0.58, 3.87], [0.29, 7.62, 5.52], [3.58, 7.18, 3.15], [6.72, 0.22, 0.35], [5.53, 4.46, 1.22], [2.52, 5.45, 0.28], [6.0, 6.91, 1.04], [0.75, 8.68, 4.5], [5.11, 9.01, 4.73], [5.35, 5.85, 1.78], [0.45, 6.24, 7.68], [6.21, 7.36, 7.69], [6.19, 5.0, 4.95], [6.6, 8.83, 4.47], [7.14, 2.29, 6.93], [5.78, 2.51, 4.21], [8.07, 5.59, 2.64], [6.44, 6.39, 8.76], [1.79, 2.95, 5.03], [0.45, 8.09, 0.57], [5.57, 6.97, 6.46], [0.24, 6.53, 4.51], [7.5, 0.82, 4.39], [0.16, 1.66, 3.0], [8.61, 0.3, 7.54], [6.23, 8.82, 7.94], [3.32, 2.33, 7.17], [4.32, 6.02, 2.65], [2.85, 6.55, 8.37], [1.88, 6.3, 7.19], [5.26, 4.17, 7.49], [7.29, 2.34, 4.43], [1.34, 8.23, 1.82], [1.19, 4.16, 5.59], [6.18, 1.7, 0.81], [5.38, 1.34, 1.98], [6.92, 7.43, 4.08], [7.73, 2.94, 5.77], [1.8, 5.64, 1.5], [2.09, 0.53, 1.94], [9.01, 4.4, 3.14], [4.81, 1.5, 4.88], [1.28, 1.7, 2.17], [1.47, 1.62, 5.59], [2.74, 4.21, 8.72], [3.74, 1.92, 3.79], [3.75, 0.35, 8.58], [4.66, 8.17, 6.02], [1.03, 7.43, 6.82], [1.96, 1.98, 6.94], [0.17, 1.26, 8.37], [2.02, 0.38, 4.79], [1.72, 2.95, 1.61], [8.4, 5.36, 7.09], [2.98, 3.07, 4.35]], "H": [[7.21, 4.62, 5.01], [7.07, 5.22, 2.83], [8.76, 3.6, 8.94], [3.8, 5.1, 2.91], [2.69, 7.53, 8.78], [7.69, 2.6, 7.82], [0.39, 1.51, 5.73], [6.19, 7.2, 3.32], [2.56, 8.82, 5.52], [7.81, 6.0, 6.42], [3.17, 6.89, 4.13], [3.69, 7.71, 5.81], [3.88, 6.46, 8.04], [7.26, 3.09, 2.37], [8.3, 7.83, 5.84]]}}, "density": {"method": "It's an input.", "g_per_cm3": 2.48}, "pressure": {"method": "The static pressure at that density, in r²SCAN+rVV10 by our DFT code.", "known_error": "It was within 1.5 GPa of VASP's in 19 films. It depends on the quench, and isn't a prediction of a deposited film's stress.", "gpa": 6.3}, "thermal_conductivity": {"method": "Calculated by the harmonic theory of Allen and Feldman, in r²SCAN+rVV10 without spin, by our plane-wave PAW DFT code. That relaxed the cell's atoms again at its volume, to 0.003 eV/Å, and found its force constants by perturbation theory, at 500 eV and the k-point (¼, ¼, ¼). They were interpolated to 4×4×4 wavevectors. The long-ranged forces of the Born charges are left out in this cell, where the filled and empty levels at that k-point, which may be a defect's, lie within 0.5 eV, and the levels there are smeared by 0.05 eV. A mode's diffusivity sums its couplings to the others by the heat flux, and we gave that sum's delta function a Gaussian's standard deviation of 2.5 meV, which is four spacings of the lower half of the modes. The modes have Bose–Einstein statistics, and the structure is frozen at every temperature. Anharmonicity, the long free paths of sound waves, any electrons' heat and a film's interfaces are left out.", "known_error": "It failed its check, and can read far too low. For 17 films of silicon nitride, silicon and carbon at room temperature, it gave a median 0.7 of the measured value, and 0.4 to 1.0 for eight in ten. It told them apart no better than one constant does. Hydrogenated silicon came out at a third of the measured value, and a bulk diamond-like carbon at under a tenth. Three carbon films read 0.8 to 1.5 at room temperature, and 0.4 to 0.9 at 100 K.", "cautions": ["Some of these results are doubtful; see the notes after them."], "at_300_k_w_per_m_k": 1.68, "along_x_y_and_z_at_300_k_w_per_m_k": [1.48, 1.95, 1.62], "by_temperature_w_per_m_k": {"100 K": 0.443, "150 K": 0.8, "200 K": 1.14, "250 K": 1.44, "300 K": 1.68, "400 K": 2.04, "500 K": 2.27, "600 K": 2.42}, "notes_on_the_results": {"cautions": ["In this cell, halving or doubling the Gaussian changes the value at 100 K by 25%."]}}, "notes_on_the_results": {"remarks": ["1 of the 6 melts ended with crystallites or stacked layers, and is left out."]}, "run_times": ["r²SCAN+rVV10 relaxation, perturbation theory and Allen–Feldman sums in our DFT code (108 atoms): 333 s on 16 vCPUs (AMD EPYC)."]}